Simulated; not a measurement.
{"formula": "C4H8Li2O8", "space_group": "P-1", "property": "spin–orbit splittings at the band edges", "method": {"name": "r²SCAN with spin–orbit coupling", "program": "dft", "known_error": "In our tests on 11 semiconductors with no atom heavier than tellurium, r²SCAN's split-off energies were typically 5% under the measured ones (in Carrier and Wei, arXiv:cond-mat/0403409), while its gaps are usually too narrow, and its spin splittings have had only one test against measurement (Sakano et al., arXiv:1205.3005)."}, "notes": ["The bands, and so the gap, were made self-consistent with spin–orbit coupling, with no atom moved.", "The crystal has an inversion, which with time reversal keeps every level twofold, so no band's spins are split.", "Coordinates of k are in the reciprocal axes of the conventional cell.", "The remaining notes are on the crystal's structure and ground state.", "The gap in r²SCAN+rVV10 is typically 20 to 30% too narrow, by our tests."], "structure": {"cell": {"a": 6.07, "b": 7.18, "c": 8.918, "alpha": 103.93, "beta": 91.16, "gamma": 100.55}, "sites": [["Li", "2i", 0.1472, 0.3957, 0.395], ["Li", "2i", 0.1608, 0.0025, 0.7727], ["H", "2i", 0.0984, 0.2337, 0.1085], ["H", "2i", 0.1371, 0.7062, 0.8523], ["H", "2i", 0.1344, 0.5829, 0.1282], ["H", "2i", 0.2226, 0.1633, 0.5191], ["H", "2i", 0.2565, 0.9187, 0.1267], ["H", "2i", 0.4497, 0.3071, 0.5526], ["H", "2i", 0.4684, 0.4872, 0.1985], ["H", "2i", 0.4582, 0.0728, 0.3495], ["C", "2i", 0.1028, 0.7469, 0.3566], ["C", "2i", 0.2496, 0.6754, 0.2253], ["C", "2i", 0.3807, 0.8447, 0.1669], ["C", "2i", 0.4948, 0.2369, 0.9741], ["O", "2i", 0.0096, 0.1282, 0.6586], ["O", "2i", 0.0128, 0.7554, 0.812], ["O", "2i", 0.1002, 0.6702, 0.4693], ["O", "2i", 0.2851, 0.1837, 0.9679], ["O", "2i", 0.3381, 0.2349, 0.4668], ["O", "2i", 0.3872, 0.5641, 0.2811], ["O", "2i", 0.3858, 0.6446, 0.9132], ["O", "2i", 0.4654, 0.0236, 0.7185]], "relaxed_in": "r²SCAN+rVV10", "starting_structure": "a measured one from the Crystallography Open Database"}, "values": {"r²SCAN_gap_without_the_coupling_eV": 5.16, "r²SCAN_gap_with_the_coupling_eV": 5.16, "valence_top_at": "Γ", "conduction_bottom_at": "zone-boundary point k = (0, 0.5, 0)", "valence_spin_splitting_meV": 0, "valence_spin_splitting_coefficient_α_eV_Å": 0, "conduction_spin_splitting_meV": 0, "conduction_spin_splitting_coefficient_α_eV_Å": 0}, "ground_state": {"method": "r²SCAN+rVV10", "program": "dft", "energy_above_hull_meV_per_atom": 91, "magnetic_order": "none"}, "notes_on_the_results": {"notes": ["Without the coupling, neither edge is a threefold level that lies clear of the other bands, so no split-off energy is given."]}, "run_times": {"this_property": ["r²SCAN single point, 2 runs (44 atoms): 9 s (36 k-points) and 15 s (120 k-points) on 16 vCPUs (AMD EPYC).", "r²SCAN single point with band energies, 3 runs (44 atoms, 36 k-points): from 9 s (bands at 15 k-points) to 19 s (bands at 103 k-points) on 16 vCPUs (AMD EPYC), summing to 41 s.", "r²SCAN+SOC single point with band energies (44 atoms, 36 k-points, with a search for the band edges over many further k-points): 22 s on 16 vCPUs (AMD EPYC).", "Together these used 23 vCPU-minutes."]}}